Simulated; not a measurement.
{"reaction": "Ti(vinyl)(OMe)3 → Ti(OMe)3 + vinyl", "what": "Loss of vinyl from trimethoxo(vinyl)titanium as a radical, in the gas", "ligands": {"vinyl": "vinyl", "OMe": "methoxo"}, "about": "Each species is calculated as one uncharged molecule in vacuum, in its lowest form found, whatever its form in a real solid, liquid or vapour. Molecules are chosen to fill series, and some have never been made.", "series": ["Loss of vinyl from M(vinyl)(OMe)3 as a radical, in the gas", "Loss of X from Ti(OMe)3X as a radical, in the gas", "Loss of vinyl from Ti(vinyl)Z3 as a radical, in the gas"], "method": {"program": "The DFT code, in Gaussian basis sets, with all electrons and scalar relativity (X2C).", "structures": "Shapes, conformers and spins were searched with the learned potential OrbMol-v2. The lowest few of each spin were then relaxed in PBE0-D3(BJ), which also gave the harmonic vibrations. That used x2c-TZVPPall on C and H, and the energies' basis on other atoms.", "energies": "Single points on those structures, each with a search for lower electronic states, in x2c-TZVPPall (quadruple zeta from K on) with added diffuse functions, and with no counterpoise correction. Open shells are unrestricted, and so is a singlet where that lowers it. Each species has the spin that is lowest in ωB97M-V, which is the main method. ωB97M(2) is a double hybrid. Its second-order term can fail badly for a partly filled d shell, above all in the first row.", "CCSD(T)": "On restricted Hartree–Fock orbitals, in x2c-TZVPPall, plus MP2's change on going to x2c-QZVPPall with added diffuse functions. Hf to Hg instead have cc-pwCVTZ-PP and cc-pwCVQZ-PP, with core potentials. The valence is correlated, with any shells just under it, and the rest is frozen. It isn't extrapolated to a complete basis.", "thermal_terms": "An ideal gas at 1 bar, of rigid rotors with PBE0-D3(BJ)'s unscaled harmonic vibrations. The entropy of modes under about 100 cm⁻¹ is damped by Grimme's formula. Only one conformer counts, so entropies and free energies of floppy molecules are rough. All the methods share these terms, and the spin–orbit shift.", "charges_and_bond_orders": "Intrinsic charges and spin populations come from the DFT code's own form of intrinsic atomic orbitals, and bond orders are Wiberg–Mayer indices in similar orbitals.", "spin_orbit_coupling": "Only degenerate radicals' first-order lowering is counted, from their PBE0 orbitals, or for a free atom from the DFT code's built-in PBE atom."}, "check_against_measurements": "This reaction counts as unchecked, as the check had too few cases like it. On 30 measured transition metals' bond enthalpies (nearly all to F, Cl or methyl, and none of them to Zr or Hf), ωB97M-V is off by a mean of 18 kJ/mol (4.8%), and passes the marks that were set beforehand.", "check_of_the_search": "Of 139 random reactions that were searched again, with 2.5 times the effort and other random starts, 0 of 263 species and 2 of 32 saddles came out over 4 kJ/mol lower. The largest fall in a barrier was 41 kJ/mol (13%). The reaction enthalpies moved by a mean of 0.1 kJ/mol (0.04%). That leaves out 1 whose repeat hadn't ended.", "products_less_reactants": {"enthalpy_at_298_K_kJ_per_mol": {"ωB97M-V": 262.3, "PBE0-D3(BJ)": 263.2, "r²SCAN-D4": 272.0, "ωB97M(2)": 276.1, "CCSD(T)": 278.1}, "agreement": "The 5 values agree on its sign. They span 16 kJ/mol, or 6% of ωB97M-V's.", "its_parts_kJ_per_mol": {"ωB97M-V electronic energy": 273.7, "spin–orbit shift": 0.0, "PBE0-D3(BJ) zero-point energy": -14.3, "heating to 298 K": 2.9}, "PBE0-D3(BJ)_entropy_at_298_K_J_per_mol_K": 183, "ωB97M-V_Gibbs_energy_at_1_bar_kJ_per_mol": {"298 K": 208, "500 K": 169, "700 K": 131}, "D3(BJ)_dispersion's_part_of_PBE0's_value_kJ_per_mol": 12.4}, "the_broken_bond_in_PBE0-D3(BJ)": {"ligand": "vinyl", "distances_Å": {"Ti–C": 2.075}, "bond_order": 0.82, "relaxed_force_constant_N_per_m": 203, "ligand's_intrinsic_charge_e": -0.38, "ligand's_Bader_charge_e": -0.5, "electronic_energy_to_part_the_unrelaxed_fragments_kJ_per_mol": 325, "their_relaxation_afterwards_kJ_per_mol": {"the rest": -28, "the ligand": -22}}, "ceilings_on_the_rate": {"method": "A rough ceiling, as no path was searched: the equilibrium constant, times the rate at which the two products would rejoin if every collision of hard spheres 5 Å across did so, and at most kT/h. A barrier to rejoining, a change of spin or the need to line up makes the real rate lower, perhaps by powers of ten. It's the forward rate alone, in the high-pressure limit, so a small molecule at a reactor's pressure can be far slower, and a surface far faster. The rates aren't checked against measurements, and an error of 10 kJ/mol changes one 8-fold at 300 °C. The methods share their entropies, whose error can be tenfold too, and isn't in the spread.", "200 °C": {"log10_of_the_rate_per_s": {"ωB97M-V": -9.4, "PBE0-D3(BJ)": -9.5, "r²SCAN-D4": -10.4, "ωB97M(2)": -10.9, "CCSD(T)": -11.1}, "spread_across_methods_in_powers_of_ten": 1.7, "in_ωB97M-V": {"set_by": "the products' parting", "ΔH_kJ_per_mol": 261, "log10_of_the_prefactor_of_exp(−ΔH/RT)_per_s": 19.5}}, "300 °C": {"log10_of_the_rate_per_s": {"ωB97M-V": -4.3, "PBE0-D3(BJ)": -4.4, "r²SCAN-D4": -5.2, "ωB97M(2)": -5.6, "CCSD(T)": -5.7}, "spread_across_methods_in_powers_of_ten": 1.4, "in_ωB97M-V": {"set_by": "the products' parting", "ΔH_kJ_per_mol": 260, "log10_of_the_prefactor_of_exp(−ΔH/RT)_per_s": 19.4}}, "400 °C": {"log10_of_the_rate_per_s": {"ωB97M-V": -0.8, "PBE0-D3(BJ)": -0.8, "r²SCAN-D4": -1.5, "ωB97M(2)": -1.8, "CCSD(T)": -2.0}, "spread_across_methods_in_powers_of_ten": 1.2, "in_ωB97M-V": {"set_by": "the products' parting", "ΔH_kJ_per_mol": 259, "log10_of_the_prefactor_of_exp(−ΔH/RT)_per_s": 19.3}}}, "species": [{"species": "Ti(vinyl)(OMe)3", "name": "trimethoxo(vinyl)titanium", "formula": "C5H12O3Ti", "spin": "singlet", "starts_relaxed": {"by the learned potential": 40, "by DFT, until clearly higher": 2}, "in_PBE0-D3(BJ)": {"bonds_to_the_centre": [{"ligand": "vinyl", "count": 1, "distances_Å": {"Ti–C": 2.075}, "bond_order": 0.82, "relaxed_force_constant_N_per_m": 203, "ligand's_intrinsic_charge_e": -0.38}, {"ligand": "OMe", "count": 3, "distances_Å": {"Ti–O": 1.778}, "bond_order": 1.01, "relaxed_force_constant_N_per_m": 373, "ligand's_intrinsic_charge_e": -0.35}], "angles_degrees": {"C–Ti–O": [106], "O–Ti–O": [112, 113]}, "centre's_charge_e": {"intrinsic": 1.44, "Bader": 2.22}, "dipole_moment_D": 1.97, "highest_filled_level_eV": -7.27, "orbital_gap_eV": 6.3, "zero_point_energy_kJ_per_mol": 436.4, "entropy_at_298_K_J_per_mol_K": 519, "strongest_harmonic_infrared_bands_[cm⁻¹,km/mol]": [[653, 305], [1202, 1181], [1233, 188], [3011, 297], [3083, 206]], "atoms_Å": "Ti 0.000 0.000 0.000; C -2.597 -0.501 1.460; C -1.458 -1.050 1.039; H -3.359 -1.064 1.997; H -2.827 0.547 1.285; H -1.306 -2.111 1.254; C -0.184 -0.782 -2.976; O 0.073 -0.751 -1.610; H -0.923 -1.557 -3.200; H 0.733 -1.010 -3.528; H -0.572 0.179 -3.328; C -0.447 3.028 0.320; O -0.558 1.689 -0.038; H 0.428 3.198 0.957; H -1.339 3.344 0.869; H -0.354 3.653 -0.573; C 2.796 -0.713 1.090; O 1.510 -0.220 0.913; H 3.503 0.111 1.226; H 2.833 -1.348 1.981; H 3.115 -1.307 0.228"}}, {"species": "Ti(OMe)3", "name": "trimethoxotitanium", "formula": "C3H9O3Ti", "spin": "doublet", "⟨S²⟩_in_ωB97M-V": 0.752, "starts_relaxed": {"by the learned potential": 32, "by DFT, until clearly higher": 1}, "in_PBE0-D3(BJ)": {"bonds_to_the_centre": [{"ligand": "OMe", "count": 3, "distances_Å": {"Ti–O": 1.791}, "bond_order": 0.95, "relaxed_force_constant_N_per_m": 405, "ligand's_intrinsic_charge_e": -0.42}], "angles_degrees": {"O–Ti–O": [120]}, "centre's_charge_e": {"intrinsic": 1.25, "Bader": 1.92}, "centre's_intrinsic_spin_population": 1.07, "dipole_moment_D": 0.03, "highest_filled_level_eV": -5.28, "orbital_gap_eV": 4.35, "zero_point_energy_kJ_per_mol": 325.9, "entropy_at_298_K_J_per_mol_K": 468, "strongest_harmonic_infrared_bands_[cm⁻¹,km/mol]": [[206, 29], [620, 308], [1226, 1595], [3004, 346], [3072, 224]], "atoms_Å": "Ti 0.000 0.000 0.000; C -2.949 -1.004 0.613; O -1.660 -0.564 0.366; H -2.949 -1.786 1.380; H -3.402 -1.415 -0.295; H -3.578 -0.181 0.968; C 1.342 -0.716 -2.787; O 0.753 -0.405 -1.573; H 0.824 -1.552 -3.268; H 2.392 -0.996 -2.649; H 1.306 0.144 -3.464; C 1.593 1.722 2.140; O 0.903 0.973 1.202; H 1.479 2.792 1.937; H 2.661 1.483 2.119; H 1.217 1.525 3.150"}}, {"species": "vinyl", "name": "vinyl radical", "formula": "C2H3", "smiles": "[CH]=C", "spin": "doublet", "⟨S²⟩_in_ωB97M-V": 0.762}], "run_times": ["search over shapes, conformers and spins, with the learned potential OrbMol-v2, 3 runs (5 to 21 atoms): 14 to 217 s each on 4 vCPUs (AMD EPYC).", "PBE0-D3(BJ) relaxations and vibrations, in the DFT code, 2 runs (16 to 21 atoms): 177 to 352 s each on 8 vCPUs (AMD EPYC).", "single points in four functionals, with PBE0's charges and bond orders, in the DFT code, 2 runs (16 to 21 atoms): 142 to 165 s each on 8 vCPUs (AMD EPYC).", "PBE0-D3(BJ) relaxations and vibrations, in the DFT code (5 atoms): 19 s on 4 vCPUs (AMD EPYC).", "single points in four functionals, with PBE0's charges and bond orders, in the DFT code (5 atoms): 16 s on 4 vCPUs (AMD EPYC).", "CCSD(T) in a triple-zeta basis, and MP2 in a quadruple-zeta one, in the DFT code, 2 runs (16 to 21 atoms): 605 to 926 s each on 32 vCPUs (AMD EPYC).", "CCSD(T) in a triple-zeta basis, and MP2 in a quadruple-zeta one, in the DFT code, in which at least one calculation stopped for want of memory (16 atoms): 215 s on 16 vCPUs (AMD EPYC).", "CCSD(T) in a triple-zeta basis, and MP2 in a quadruple-zeta one, in the DFT code (5 atoms): 8 s on 4 vCPUs (AMD EPYC).", "PBE0-D3(BJ) single points of the two unrelaxed fragments, in the DFT code (16 atoms): 14 s on 8 vCPUs (AMD EPYC)."]}